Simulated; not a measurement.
{"formula": "K3H5P4O14", "space_group": "C2/c", "property": "elastic stiffness", "method": {"name": "r²SCAN, from the stresses under strains of about 1% with the atoms relaxed, at 0 K", "program": "dft", "known_error": "In our tests of r²SCAN on semiconductors and insulators without moments, the bulk modulus was typically 6% from the measured one (167 crystals), and the shear modulus 4%, mostly too high (57)."}, "notes": ["The constants are the independent ones, in Voigt's notation, with x along a and y in the plane of a and b.", "The first three moduli are a polycrystal's, as Hill's means of Reuss's and Voigt's bounds, and they give the sound speeds and the Debye temperature. The hydrostatic bulk modulus is a single crystal's, in the limit of zero pressure. The minimum conductivity is Cahill's estimate of what vibrations alone would carry in the same solid fully disordered, at high temperature, and isn't the crystal's.", "An elastically stable crystal can still have unstable vibrations.", "The remaining notes are on the crystal's structure and ground state.", "The gap in r²SCAN is typically 20 to 30% too narrow, by our tests."], "structure": {"cell": {"a": 17.195, "b": 8.937, "c": 10.949, "beta": 128.98}, "sites": [["K", "4e", 0, 0.4402, 0.25], ["K", "8f", 0.1519, 0.0545, 0.3851], ["H", "4a", 0, 0, 0], ["H", "8f", 0.1733, 0.3196, 0.0532], ["H", "8f", 0.2501, 0.0316, 0.734], ["P", "8f", 0.0323, 0.2392, 0.9844], ["P", "8f", 0.1782, 0.3088, 0.6902], ["O", "8f", 0.0095, 0.0786, 0.9212], ["O", "8f", 0.0688, 0.2534, 0.1478], ["O", "8f", 0.0674, 0.3363, 0.6367], ["O", "8f", 0.1012, 0.3144, 0.9544], ["O", "8f", 0.1738, 0.3152, 0.5502], ["O", "8f", 0.2185, 0.1666, 0.788], ["O", "8f", 0.2374, 0.4424, 0.808]], "relaxed_in": "r²SCAN", "starting_structure": "a measured one from the Crystallography Open Database"}, "values": {"bulk_modulus_GPa": 24.1, "shear_modulus_GPa": 15.0, "young_modulus_GPa": 37.2, "poisson_ratio": 0.24, "elastically_stable": true, "elastic_constants_GPa": {"C11": 39.3, "C12": 6.8, "C13": 23.3, "C22": 50.8, "C23": 11.5, "C33": 48.7, "C44": 15.9, "C55": 25.3, "C66": 10.1, "C15": 11.7, "C25": -6.6, "C35": 2.7, "C46": -2.1}, "density_g_per_cm3": 2.39, "hydrostatic_bulk_modulus_GPa": 23.6, "bulk_modulus_bounds_GPa": [23.6, 24.7], "shear_modulus_bounds_GPa": [13.2, 16.7], "universal_anisotropy_index": 1.4, "bulk_over_shear_modulus": 1.61, "young_moduli_along_x_y_z_GPa": [23.4, 45.2, 33.3], "linear_compressibilities_along_x_y_z_per_TPa": [20.2, 14.4, 7.81], "longitudinal_sound_speed_km_per_s": 4.3, "transverse_sound_speed_km_per_s": 2.5, "mean_sound_speed_km_per_s": 2.78, "debye_temperature_K": 356, "minimum_lattice_thermal_conductivity_W_per_m_K": 0.96}, "ground_state": {"method": "r²SCAN", "program": "dft", "energy_above_hull_meV_per_atom": 0, "magnetic_order": "none"}, "run_times": {"this_property": ["r²SCAN relaxation in a fixed cell for the elastic constants, 9 runs (52 atoms, 36 k-points): from 28 s (5 steps) to 81 s (9 steps) on 16 vCPUs (AMD EPYC), summing to 8.2 min."]}}